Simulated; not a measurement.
{"formula": "Cs2Ni3F8", "space_group": "C2/m", "property": "a calculation that gave no result", "of": {"calculation": "magnetocrystalline anisotropy", "settings": {"functional": "r2SCAN", "self-consistent": false}}, "method": {"name": "magnetocrystalline anisotropy, for the crystal as relaxed in r²SCAN+U (U = 2.4 eV on Ni)", "program": "dft"}, "notes": ["The remaining notes are on the crystal's structure and ground state.", "In our tests on five chlorides and bromides, the gap in r²SCAN with a U was up to 1.5 eV too narrow. We have tested no fluoride, whose gap may be several eV too narrow.", "r²SCAN+U can choose the wrong magnetic order, or give one to a crystal that really has none."], "caution": "The crystal's structure or ground state is in some doubt; see the notes after the results.", "structure": {"cell": {"a": 13.901, "b": 6.248, "c": 5.392, "beta": 107.94}, "sites": [["Cs", "4i", 0.2735, 0, 0.8141], ["Ni", "2a", 0, 0, 0], ["Ni", "4h", 0, 0.2547, 0.5], ["F", "4i", 0.0796, 0, 0.3959], ["F", "4i", 0.4111, 0, 0.5293], ["F", "8j", 0.0786, 0.219, 0.8752]], "relaxed_in": "r²SCAN+U (U = 2.4 eV on Ni)", "starting_structure": "a calculated one from the Alexandria database"}, "ground_state": {"method": "r²SCAN+U", "program": "dft", "energy_above_hull_meV_per_atom": 50, "magnetic_order": "ferrimagnetic", "kind_of_order_is_decided_in_this_method": false}, "notes_on_the_results": {"notes": ["The anisotropy is not settled, since the spins' response to spin–orbit coupling comes out unstable. An unstable response may be the method's fault, or the calculated collinear order may be no minimum.", "The remaining notes are on the crystal's structure and ground state.", "The magnetic order is undecided, since the lowest states are too close to rank with confidence."]}, "run_times": {"this_calculation": ["r²SCAN single point with force-theorem magnetic anisotropy, stopped by an error, 3 runs (13 atoms, 48 k-points, spin-polarised): 17 to 47 s each on 16 vCPUs, summing to 82 s."]}}